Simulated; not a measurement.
{"formula": "Ba3NBr3", "space_group": "C2/m", "property": "phonon spectrum", "method": {"name": "harmonic phonons by finite displacements in r²SCAN+rVV10", "program": "Our DFT code for the forces and phonopy 4.13 for the interpolation, with our own scripts for the force constants and sums", "known_error": "In our tests of r²SCAN, 11 of 136 crystals with a measured structure had an imaginary mode, and in 7 crystals whose lowest mode was at 20i to 73i cm⁻¹, VASP's lay within 9 cm⁻¹ of it."}, "notes": ["The force constants are from frozen waves at 6 distinct wavevectors, on a superlattice that is at least 16 Å across.", "The LO–TO splitting is from Born charges and ε∞ found by perturbation theory in our DFT code with r²SCAN.", "The optical frequencies at Γ are without the shift of the longitudinal modes.", "The zone's boundary is listed only where a wave doubles the cell.", "The dispersion's lines are in the reciprocal axes of the conventional cell, and run from Γ up to the wave that doubles the primitive cell. A point with * is interpolated, which is least sure for the lowest branches, and can make a real mode imaginary. At ζ = 0 the longitudinal modes have their shift for that direction.", "A negative frequency is an imaginary one.", "Wavevectors q are in the reciprocal axes of the conventional cell. After ≡ comes the shortest equivalent one.", "The remaining notes are on the crystal's structure and ground state.", "The gap in r²SCAN+rVV10 is typically 20 to 30% too narrow, by our tests."], "caution": "Some of these results are doubtful; see the notes after them.", "values": {"has_imaginary_modes": true, "most_imaginary_frequency_cm-1": -17, "most_imaginary_at": "q = (1, 0, 0) ≡ (0, 1, 0)", "highest_frequency_cm-1": 516, "optical_frequencies_at_gamma_cm-1": [-5, 21, 35, 41, 42, 55, 56, 58, 59, 62, 65, 67, 67, 69, 70, 76, 77, 78, 81, 82, 85, 91, 91, 93, 96, 96, 106, 114, 122, 123, 147, 153, 170, 263, 364, 395, 448, 454, 455], "highest_longitudinal_frequency_at_gamma_cm-1": 516, "frequencies_at_zone_boundary_cm-1": {"q = (1, 0, 0) ≡ (0, 1, 0)": [-17, 22, 27, 30, 35, 35, 41, 48, 51, 56, 56, 58, 64, 65, 68, 71, 73, 76, 77, 78, 79, 82, 83, 84, 87, 88, 89, 93, 97, 108, 109, 122, 131, 148, 154, 170, 263, 365, 396, 452, 460, 506], "q = (1, 0, 1/2) ≡ (0, 1, 1/2)": [-15, 23, 26, 27, 34, 41, 44, 45, 48, 50, 58, 65, 65, 67, 70, 71, 72, 72, 74, 79, 79, 80, 82, 84, 89, 91, 92, 99, 100, 101, 102, 108, 127, 154, 161, 165, 265, 374, 408, 452, 474, 477], "q = (0, 0, 1/2)": [4, 11, 29, 32, 33, 37, 44, 48, 50, 53, 58, 58, 60, 63, 66, 70, 70, 74, 76, 78, 80, 80, 83, 84, 86, 89, 93, 100, 102, 103, 107, 119, 126, 153, 158, 167, 266, 365, 450, 452, 454, 454], "q = (1/2, 1/2, 0)": [18, 20, 25, 30, 37, 37, 41, 50, 50, 53, 55, 61, 62, 67, 68, 71, 72, 73, 75, 78, 80, 80, 82, 84, 85, 90, 93, 93, 97, 102, 107, 118, 126, 154, 160, 167, 264, 376, 414, 451, 471, 475], "q = (1/2, 1/2, 1/2)": [19, 21, 25, 29, 30, 32, 42, 47, 53, 55, 58, 61, 66, 67, 68, 71, 71, 73, 75, 76, 78, 80, 82, 86, 88, 89, 92, 93, 96, 103, 110, 116, 124, 147, 156, 176, 261, 378, 404, 458, 469, 472]}, "dispersion_cm-1": {"(ζ, 0, 0)": {"ζ = 0": [-5, 0, 0, 0, 21, 35, 41, 42, 55, 57, 58, 59, 65, 65, 67, 67, 69, 70, 76, 77, 79, 81, 85, 87, 91, 93, 94, 96, 102, 106, 114, 123, 133, 147, 153, 170, 263, 377, 448, 448, 454, 455], "ζ = 1/2*": [10, 19, 28, 32, 34, 39, 41, 49, 49, 52, 57, 59, 63, 65, 69, 72, 73, 73, 75, 77, 79, 80, 83, 84, 87, 90, 91, 97, 98, 101, 107, 116, 126, 154, 161, 168, 264, 376, 418, 456, 461, 475], "ζ = 1": [-17, 22, 27, 30, 35, 35, 41, 48, 51, 56, 56, 58, 64, 65, 68, 71, 73, 76, 77, 78, 79, 82, 83, 84, 87, 88, 89, 93, 97, 108, 109, 122, 131, 148, 154, 170, 263, 365, 396, 452, 460, 506]}, "(0, ζ, 0)": {"ζ = 0": [-5, 0, 0, 0, 25, 35, 41, 42, 55, 56, 58, 59, 62, 65, 67, 67, 69, 76, 77, 78, 80, 81, 82, 85, 91, 93, 96, 96, 104, 106, 116, 122, 123, 147, 153, 170, 263, 364, 395, 448, 454, 516], "ζ = 1/2*": [-9, 11, 23, 24, 32, 35, 43, 43, 47, 55, 56, 60, 62, 68, 69, 70, 71, 75, 77, 78, 79, 81, 84, 88, 88, 90, 93, 97, 98, 105, 113, 122, 128, 147, 154, 170, 263, 365, 395, 453, 454, 511], "ζ = 1": [-17, 22, 27, 30, 35, 35, 41, 48, 51, 56, 56, 58, 64, 65, 68, 71, 73, 76, 77, 78, 79, 82, 83, 84, 87, 88, 89, 93, 97, 108, 109, 122, 131, 148, 154, 170, 263, 365, 396, 452, 460, 506]}, "(0, 0, ζ)": {"ζ = 0": [-5, 0, 0, 0, 21, 35, 41, 42, 55, 56, 58, 59, 62, 65, 67, 67, 70, 70, 76, 77, 78, 81, 85, 90, 91, 93, 95, 96, 106, 110, 114, 123, 124, 147, 154, 170, 263, 365, 448, 454, 454, 455], "ζ = 1/6*": [-11, 12, 17, 19, 20, 37, 39, 42, 55, 56, 59, 60, 61, 64, 67, 68, 70, 71, 75, 77, 79, 80, 85, 90, 91, 91, 96, 98, 101, 113, 113, 115, 127, 149, 154, 170, 264, 365, 449, 454, 454, 455], "ζ = 1/4*": [-11, 17, 18, 23, 30, 38, 38, 41, 54, 56, 58, 60, 60, 63, 67, 67, 71, 72, 74, 78, 80, 80, 84, 89, 90, 91, 97, 98, 99, 110, 111, 116, 127, 150, 155, 169, 264, 365, 449, 453, 454, 455], "ζ = 1/2": [4, 11, 29, 32, 33, 37, 44, 48, 50, 53, 58, 58, 60, 63, 66, 70, 70, 74, 76, 78, 80, 80, 83, 84, 86, 89, 93, 100, 102, 103, 107, 119, 126, 153, 158, 167, 266, 365, 450, 452, 454, 454]}}, "density_of_states": {"bin_width_cm-1": 40, "percent_of_modes": [14, 36, 26, 7, 3, 0, 2, 0, 0, 3, 2, 6, 1], "percent_imaginary": 0.7}, "mean_frequency_cm-1": null, "zero_point_energy_meV_per_atom": null, "vibrational_entropy_J_per_K_mol_atoms": null, "isochoric_heat_capacity_J_per_K_mol_atoms": null}, "structure": {"cell": {"a": 9.061, "b": 13.647, "c": 8.1, "beta": 101.88}, "sites": [["Ba", "4i", 0.1044, 0, 0.3297], ["Ba", "8j", 0.2042, 0.3563, 0.2245], ["N", "4i", 0.174, 0, 0.6506], ["Br", "4g", 0, 0.166, 0], ["Br", "4h", 0, 0.2557, 0.5], ["Br", "4i", 0.3895, 0, 0.1463]], "relaxed_in": "r²SCAN+rVV10", "starting_structure": "a calculated one from the Open Quantum Materials Database"}, "ground_state": {"method": "r²SCAN+rVV10", "program": "our DFT code", "energy_above_hull_meV_per_atom": 7, "magnetic_order": "none"}, "notes_on_the_results": {"notes": ["There are imaginary modes at 3 of the 6 wavevectors that were calculated. The lowest calculated mode is 17i cm⁻¹ at the zone-boundary point q = (1, 0, 0) ≡ (0, 1, 0). It has 51% of its kinetic energy on Ba and 48% on Br. Br moves furthest. So the crystal would probably distort at 0 K, unless zero-point motion prevents it. Heat can make such a structure stable, which harmonic phonons can't show.", "The sums over the modes don't count as values, since they need every mode to be real. With every imaginary mode, which is 0.7% of all, taken as a real one of the same size, the sums over the zone give a mean frequency of 124 cm⁻¹, a zero-point energy of 23.0 meV per atom, and at 298 K an entropy of 47.7 and a heat capacity of 23.7 J/(K·mol of atoms). The lowest gap in the spectrum runs from 137 to 145 cm⁻¹."]}, "run_times": {"this_property": ["Our DFT code, r²SCAN+rVV10 single point, 106 runs: from 13 s (14 atoms, 4×4×4 k-mesh) to 66 s (28 atoms, 32 k-points) on 16 vCPUs, summing to 65 min.", "Our DFT code, r²SCAN DFPT permittivity and Born charges with their ground state (14 atoms, 36 k-points, further k-points of its own for the field's response): 31 s on 16 vCPUs (Intel Xeon).", "phonopy, phonon spectrum and thermal properties from given force constants (14 atoms): 5 s on 4 vCPUs (AMD EPYC).", "phonopy, phonon density of states from given force constants (14 atoms): 3 s on 4 vCPUs (AMD EPYC).", "phonopy, phonon dispersion from given force constants (14 atoms): 2 s on 4 vCPUs (AMD EPYC).", "Together these used 18 vCPU-hours."]}}